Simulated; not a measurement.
{"molecule": "Cu(nacnac)(NH3)", "what": "The cross section and rate for the ionisation of ammine(N,N'-dimethyl-2,4-pentanediiminato)copper by electrons, with its polarisability, in the gas", "formula": "C7H16CuN3", "ligands": {"nacnac": "N,N'-dimethyl-2,4-pentanediiminato", "NH3": "ammine"}, "about": "Each species is calculated as one molecule in vacuum, in its lowest form found. Molecules are chosen to fill series, and some have never been made.", "series": ["The ions of Cu(NH3)X, in the gas", "The ions of Cu(nacnac)L (L neutral), in the gas"], "method": {"structure": "The lowest form found of the neutral, a singlet, from starts that the learned potential OrbMol-v2 proposed. It was relaxed in ωB97X-D3(BJ), in PySCF.", "cross_section": "The binary-encounter-Bethe (BEB) model of Kim and Rudd (Phys. Rev. A 50, 3954), a formula with no fitted constant, on the binding and kinetic energies of Hartree–Fock orbitals from PySCF 2.15.1. Those are in def2-TZVP. The level with the largest share (98%) of the orbital that ωB97X-D3(BJ)'s ion lacks is moved to ωB97M-V's vertical ionisation energy, as is any that lies above that, and the others keep Hartree–Fock's energies, which are often too deep. The rates depend strongly on those levels, so they're rougher than the peak. It's the total over all the ions that a collision gives, but leaves out excitation followed by autoionisation. Orbitals of like energies are listed together. Atoms beyond Ne have that basis uncontracted, and SBKJC core potentials, after Huo and Kim (Chem. Phys. Lett. 319, 576). Ionisation from those cores is left out.", "on_G₀W₀'s_levels": "The same sum, on ωB97X-D3(BJ)'s orbitals in that basis, with their binding energies from PySCF's G₀W₀ (density-fitted, by analytic continuation), and with no level moved. Each estimates a band of the photoelectron spectrum, without spin–orbit coupling, though beyond about 20 eV a real band often breaks up into satellites. Levels that DFT puts deeper than 40 eV only keep DFT's energies, and are marked so. A level's make-up is Löwdin's, in the free atoms' orbitals.", "dipole_and_polarisability": "ωB97M-V without its VV10 term, in PySCF, with all electrons in x2c-TZVPPall and diffuse functions. The polarisability is the electronic part alone, from the dipole in small static fields."}, "checks_against_measurements": ["On 1 measured peak cross section of a transition metal's compound, BEB on Hartree–Fock's levels is off by 0.30 Å² (2.0%), but that is too few to judge. BEB on G₀W₀'s levels is off by 9.7%.", "The rates, and the cross sections away from the peak, aren't checked.", "On 23 measured first photoelectron bands of transition metals' compounds (mostly closed shells), G₀W₀ is off by a mean of 0.25 eV (2.6%) and at most 0.7 eV, which passes the limit of 5% that was set beforehand. Their deeper levels aren't checked.", "On 16 measured polarisabilities (of hydrides, halides, three metallocenes and OsO4), ωB97M-V is off by a mean of 0.31 Å³ (3.6%), which passes the limit of 6% that was set beforehand, as do its trends. It had no case like this one, so this counts as unchecked."], "doubts": ["Some of these results are doubtful; see the notes after them."], "vertical_ionisation_energy_eV": {"ωB97M-V": 6.08, "PBE0-D3(BJ)": 5.98, "r²SCAN-D4": 5.89, "B2GP-PLYP-D3(BJ)": 6.25}, "Hartree–Fock_orbitals_[binding_eV,kinetic_eV,electrons]": [[6.5, 38.8, 2, "moved to the ionisation energy"], [8.4, 141.7, 2], [9.6, 88.1, 2], [10.1, 183.8, 2], [10.4, 210.3, 2], [11.0, 173.5, 2], [11.6, 200.9, 2], [12.0, 107.0, 2], [12.0, 136.3, 2], [12.1, 117.8, 2], [13.1, 36.5, 2], [13.4, 51.0, 2], [14.3, 28.1, 6], [14.3, 32.1, 2], [14.5, 66.0, 2], [15.0, 32.0, 2], [15.5, 43.7, 2], [15.9, 25.5, 4], [16.7, 33.5, 2], [17.2, 35.5, 2], [18.2, 40.1, 2], [18.6, 36.7, 4], [19.9, 41.7, 2], [23.4, 40.3, 2], [24.4, 39.1, 2], [25.1, 36.1, 2], [26.5, 38.4, 2], [27.6, 40.4, 2], [32.3, 48.6, 6], [89.7, 137.2, 6], [138.4, 72.1, 2], [305.3, 435.9, 14], [422.7, 601.9, 6]], "BEB_cross_section_Å²": {"8 eV": 0.726, "10 eV": 1.53, "12 eV": 2.5, "15 eV": 4.53, "20 eV": 9.65, "30 eV": 17.8, "50 eV": 25.3, "70 eV": 27.4, "100 eV": 27.3, "200 eV": 22.9, "500 eV": 14.2, "1000 eV": 8.86}, "its_peak": {"eV": 83, "Å²": 27.6}, "BEB_rate_coefficient_for_Maxwellian_electrons_m³_per_s": {"kT = 2 eV": {"value": 1.9e-15, "with_the_methods'_highest_and_lowest_ionisation_energies": [1.7e-15, 2.2e-15]}, "kT = 3 eV": {"value": 9e-15, "with_the_methods'_highest_and_lowest_ionisation_energies": [8.4e-15, 9.6e-15]}, "kT = 5 eV": {"value": 4.2e-14, "with_the_methods'_highest_and_lowest_ionisation_energies": [4e-14, 4.3e-14]}, "kT = 10 eV": {"value": 1.9e-13, "with_the_methods'_highest_and_lowest_ionisation_energies": [1.9e-13, 1.9e-13]}}, "on_G₀W₀'s_levels": {"G₀W₀_levels_[binding_eV,kinetic_eV,electrons,make-up]": [[6.2, 50.0, 2, "46% N 2p, 43% C 2p"], [6.2, 187.3, 2, "59% Cu 3d, 25% N 2p"], [7.0, 235.3, 2, "85% Cu 3d"], [7.4, 222.0, 4, "82% Cu 3d"], [7.8, 239.0, 2, "92% Cu 3d"], [9.5, 76.8, 2, "41% N 2p, 25% C 2p"], [9.8, 105.9, 2, "33% C 2p, 32% Cu 3d"], [10.4, 64.9, 2, "46% N 2p, 22% C 2p"], [10.7, 37.2, 2, "56% C 2p, 23% N 2p"], [12.0, 37.5, 2, "56% C 2p, 30% H 1s"], [12.1, 43.3, 2, "60% C 2p, 22% H 1s"], [13.2, 35.0, 2, "52% C 2p, 32% H 1s"], [13.3, 49.2, 2, "70% N 2p"], [13.4, 28.5, 6, "60% C 2p, 35% H 1s"], [13.8, 33.2, 2, "58% C 2p, 27% H 1s"], [14.0, 41.3, 2, "53% C 2p, 29% N 2p"], [14.7, 25.7, 4, "57% C 2p, 26% H 1s"], [15.0, 33.2, 2, "56% C 2p, 20% N 2p"], [15.5, 33.9, 2, "55% C 2p, 22% N 2p"], [16.2, 39.0, 2, "39% C 2p, 25% N 2p"], [17.6, 42.1, 2, "50% C 2p, 21% C 2s"], [17.8, 37.2, 4, "66% N 2p, 31% H 1s"], [20.4, 41.4, 2, "39% C 2s, 25% C 2p"], [21.4, 40.5, 2, "38% C 2s, 29% H 1s"], [21.9, 36.9, 2, "41% C 2s, 27% H 1s"], [22.9, 39.4, 2, "50% C 2s, 23% H 1s"], [23.5, 41.1, 2, "53% C 2s"], [27.1, 49.1, 4, "39% N 2s, 33% C 2s"], [29.0, 50.1, 2, "60% N 2s, 35% H 1s"], [76.8, 137.1, 6, "100% Cu 3p", "DFT's"], [120.6, 71.9, 2, "99% Cu 3s", "DFT's"], [279.2, 435.5, 14, "99% C 1s", "DFT's"], [391.8, 601.4, 6, "100% N 1s", "DFT's"]], "BEB_cross_section_Å²": {"8 eV": 0.85, "10 eV": 2.09, "12 eV": 3.66, "15 eV": 6.98, "20 eV": 13.7, "30 eV": 23.5, "50 eV": 31.8, "70 eV": 33.8, "100 eV": 33.3, "200 eV": 27.5, "500 eV": 17.0, "1000 eV": 10.6}, "its_peak": {"eV": 78, "Å²": 33.9}, "BEB_rate_coefficient_for_Maxwellian_electrons_m³_per_s": {"kT = 2 eV": 2.6e-15, "kT = 3 eV": 1.3e-14, "kT = 5 eV": 5.8e-14, "kT = 10 eV": 2.5e-13}, "agreement": "Its first level, at 6.18 eV, is 2% above ωB97M-V's vertical ionisation energy. Its peak is 23% above that on Hartree–Fock's levels, and its rate at kT = 3 eV is 40% above theirs."}, "in_ωB97M-V": {"dipole_moment_D": 4.72, "mean_polarisability_Å³": 22.0}, "atoms_in_ωB97X-D3(BJ)_Å": "Cu 0.000 0.000 0.000; C -0.317 4.247 0.163; C 0.183 2.812 0.183; N -0.674 1.828 -0.032; C -2.068 2.163 -0.279; C 1.566 2.648 0.437; C 2.357 1.476 0.528; C 3.832 1.697 0.820; N 1.907 0.243 0.377; C 2.846 -0.860 0.499; H -0.768 4.493 -0.812; H -1.097 4.403 0.925; H 0.498 4.956 0.354; H -2.640 1.238 -0.435; H -2.206 2.789 -1.181; H -2.537 2.701 0.566; H 2.114 3.579 0.589; H 4.128 1.191 1.753; H 4.064 2.765 0.919; H 4.459 1.279 0.017; H 3.656 -0.821 -0.253; H 2.311 -1.810 0.350; H 3.326 -0.909 1.495; N -0.959 -1.786 -0.285; H -0.384 -2.578 -0.020; H -1.818 -1.836 0.253; H -1.205 -1.900 -1.263", "notes_on_the_results": {"doubts": ["In the reference determinant of B2GP-PLYP-D3(BJ), Cu(nacnac)(NH3)⁺ at the neutral's structure is a mixture of spins (⟨S²⟩ is 0.95, against 0.75 for a pure doublet), which makes B2GP-PLYP-D3(BJ) less sure."]}, "run_times": ["ωB97X-D3(BJ) relaxations of a neutral species, with its vibrations, and its single points in four functionals and with spin–orbit coupling, and its ions at that structure, its Hartree–Fock orbitals and its dipole in small fields, in PySCF (27 atoms): 1,426 s on 16 vCPUs (Intel Xeon).", "ωB97X-D3(BJ) single points of a neutral and its cation, with the neutral's Hartree–Fock orbitals and G0W0 levels, in PySCF (27 atoms): 361 s on 16 vCPUs (Intel Xeon)."]}